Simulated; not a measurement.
{"formula": "Pb7Bi4Se13", "space_group": "C2/m", "property": "an insulator's quasiparticle gap, as photoemission measures it", "method": {"name": "a repeat of G₀W₀, starting from the crystal as relaxed in r²SCAN+rVV10", "program": "VASP 6.6.1", "settings": {"start": "r²SCAN"}, "as_run": ["VASP couldn't repeat G₀W₀ from r²SCAN. Its runs for the basis gave no result. GW on this cell needed more memory than we give it."], "the_first_calculation_in_general": "One step of many-body perturbation theory corrects a starting functional's band edges for screened exchange and correlation. Excitons, phonons and spin–orbit coupling, which usually lower absorption edges, are left out. Started from r²SCAN it averaged 0.1 eV above 24 simple solids' measured gaps, and started from HSE06 0.3, scattering by 0.2. From r²SCAN, shallow filled d levels left gaps too narrow, by 1.4 eV in CuCl and 0.5 in ZnO, probably partly because our basis is incomplete. Our DFT code calculates the quasiparticle levels. Our own scripts extrapolate them in plane waves and k-points, interpolate the corrections onto the crystal's denser bands, and for heavy atoms may estimate spin–orbit coupling from its effect in r²SCAN.", "caveats": ["The real crystal has Pb and Bi partly mixed. This is an ordered model of it."]}, "values": {}, "structure": {"cell": {"a": 14.072, "b": 4.229, "c": 23.654, "beta": 96.79}, "sites": [["Pb", "2a", 0, 0, 0], ["Pb", "4i", 0.1472, 0, 0.5414], ["Pb", "4i", 0.2611, 0, 0.2844], ["Pb", "4i", 0.4799, 0, 0.163], ["Bi", "4i", 0.2571, 0, 0.9138], ["Bi", "4i", 0.4407, 0, 0.6234], ["Se", "2d", 0, 0.5, 0.5], ["Se", "4i", 0.0784, 0, 0.6518], ["Se", "4i", 0.1207, 0, 0.1178], ["Se", "4i", 0.1514, 0, 0.8071], ["Se", "4i", 0.2082, 0, 0.408], ["Se", "4i", 0.3672, 0, 0.0402], ["Se", "4i", 0.3834, 0, 0.7314]], "relaxed_in": "r²SCAN+rVV10", "starting_structure": "a calculated one from the Materials Project"}, "notes_on_the_results": {"notes": ["VASP couldn't repeat G₀W₀ from r²SCAN. Its runs for the basis gave no result. GW on this cell needed more memory than we give it.", "On its main run's k-points VASP gives 2.00 eV and our DFT code 1.99. VASP's figure is set aside, since the two codes' PAW files differ in so small a basis."]}, "run_times": {"this_calculation": ["VASP, G₀W₀@r²SCAN quasiparticle energies with their ground state, 2 runs (24 atoms, 3 k-points): 56 min (1,860 bands, 100 eV screening cutoff) and 62 min (1,980 bands, 105 eV screening cutoff) on 60 vCPUs (AMD EPYC).", "VASP, G₀W₀@r²SCAN quasiparticle energies with their ground state, out of memory (24 atoms, 3 k-points, 165 eV screening cutoff): 71 min on 60 vCPUs (Intel Xeon).", "Together these used 188 vCPU-hours."]}}